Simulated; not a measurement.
{"formula": "AgAuP4", "space_group": "Cmmm", "property": "plasma frequency and Fermi velocity", "method": {"name": "r²SCAN", "program": "The DFT code and BoltzTraP2 26.3.1", "known_error": "In our tests on 28 metals, its plasma frequencies missed the measured ones by 13% in the median and were mostly too high, most of all in the magnets Fe and FeSn, at 1.7 and 2.6 times the measured."}, "notes": ["BoltzTraP2 interpolated the bands from 306 irreducible k-points. The sums over the Fermi surface are at 300 K, without spin–orbit coupling. The plasma frequency is Drude's, unscreened. All electrons are taken to have one mean free path λ, which isn't calculated. Correlations that make electrons heavier are left out."], "values": {"plasma_frequency_eV": 4.33, "rms_fermi_velocity_1e5_m_per_s": 7.67, "resistivity_times_mean_free_path_1e-16_ohm_m2": 21.7, "lowest_plasma_frequency_eV": 3.26, "highest_plasma_frequency_eV": 5.05, "resistivity_times_mean_free_path_along_best_axis_1e-16_ohm_m2": 17.0, "resistivity_times_mean_free_path_along_worst_axis_1e-16_ohm_m2": 33.4}, "structure": {"cell": {"a": 3.247, "b": 9.308, "c": 7.795}, "sites": [["Ag", "2a", 0, 0, 0], ["Au", "2d", 0, 0, 0.5], ["P", "8n", 0, 0.172, 0.2623]], "relaxed_in": "r²SCAN", "starting_structure": "a calculated one from the Alexandria database"}, "ground_state": {"method": "r²SCAN", "program": "dft", "energy_above_hull_meV_per_atom": 64, "magnetic_order": "none"}, "notes_on_the_results": {"notes": ["The plasma frequency is 5.05 eV along b, 4.49 along c and 3.26 along a, with a root mean square of 4.33. On their own k-mesh, these sums have 0.24 states per eV and atom at the Fermi level.", "The resistivity times λ is 17.0 × 10⁻¹⁶ Ω m² along b, 20.2 along c and 33.4 along a, with a harmonic mean of 21.7."]}, "run_times": {"this_property": ["r²SCAN single point with band energies (6 atoms, 432 k-points, bands at 120 k-points): 15 s on 4 vCPUs (AMD EPYC).", "r²SCAN single point with band energies, 2 runs (6 atoms, 432 k-points): 7 s (bands at 320 k-points) and 8 s (bands at 306 k-points) on 16 vCPUs (AMD EPYC).", "BoltzTraP2, band interpolation and Boltzmann transport, 2 runs (6 atoms): 8 s (3 bands, 120 irreducible k-points) and 11 s (4 bands, 306 irreducible k-points) on 4 vCPUs (Intel Xeon).", "Together these used 6.3 vCPU-minutes."]}}